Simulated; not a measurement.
{"material": "amorphous Sn₄₁Al₂₆In₁₈Zn₁₅ oxide", "nominal_atomic_percent": {"Al": 9.89, "In": 6.84, "O": 61.98, "Sn": 15.59, "Zn": 5.7}, "how_its_cells_were_made": "The learned potential PET-MAD-S 1.6 cooled 6 melts of about 100 atoms (starting temperature 3400 to 3900 K) at 75 to 87 K/ps, with its pressure corrected to DFT's, to 45% of their starting temperature, and then to 300 K in a few ps. VASP, in r²SCAN+rVV10 without spin, then relaxed each glass's atoms and volume at 0 K. Springs kept the hot anions from pairing. So fast a quench leaves more disorder than a real glass has, and the composition may really crystallise or unmix.", "cell": "Number 1 of 6. One cell's values scatter about the glass's.", "atoms_in_the_cell": {"Al": 10, "In": 6, "O": 62, "Sn": 16, "Zn": 6}, "structure": {"method": "A learned potential's quench, last relaxed in r²SCAN+rVV10 by our DFT code.", "cubic_cell_side_angstrom": 10.596, "positions_angstrom": {"Al": [[9.71, 1.45, 10.46], [10.48, 7.21, 4.15], [5.48, 6.28, 0.95], [5.12, 8.77, 2.94], [10.08, 9.93, 5.76], [7.92, 9.24, 3.61], [8.89, 1.57, 4.29], [0.77, 4.06, 0.4], [5.46, 8.29, 8.93], [6.67, 1.75, 1.69]], "In": [[7.49, 0.44, 7.48], [7.45, 6.24, 3.63], [3.72, 0.02, 7.27], [7.18, 5.83, 7.55], [10.38, 9.55, 1.33], [3.97, 3.56, 3.8]], "O": [[8.87, 1.9, 8.65], [1.38, 4.72, 2.09], [4.38, 7.39, 1.88], [6.34, 1.43, 8.8], [3.72, 5.13, 7.3], [3.66, 7.64, 8.82], [8.11, 4.91, 9.62], [8.92, 7.77, 0.2], [5.68, 0.26, 6.38], [2.25, 6.85, 0.19], [0.66, 3.68, 7.35], [0.39, 2.61, 10.0], [7.52, 1.71, 3.26], [8.73, 7.81, 4.37], [0.28, 0.98, 1.34], [3.7, 9.9, 2.8], [1.56, 7.58, 3.31], [6.28, 5.8, 5.38], [0.59, 8.25, 8.85], [0.31, 0.85, 6.18], [3.08, 0.28, 5.33], [9.04, 10.41, 4.45], [2.08, 10.46, 8.62], [4.8, 5.35, 10.2], [9.71, 3.97, 1.36], [5.8, 7.4, 7.43], [5.12, 1.96, 2.83], [0.02, 5.47, 10.1], [5.72, 2.72, 0.36], [8.33, 4.4, 4.02], [4.49, 8.03, 4.4], [0.46, 8.49, 5.42], [3.02, 8.28, 6.33], [9.56, 10.26, 10.09], [1.81, 9.38, 0.96], [6.77, 8.09, 2.5], [7.03, 5.62, 1.59], [2.41, 2.21, 3.07], [4.16, 4.86, 2.17], [2.6, 3.06, 5.51], [1.36, 6.07, 7.67], [8.1, 2.0, 0.53], [3.24, 5.57, 4.75], [3.19, 1.44, 0.37], [1.2, 10.37, 3.58], [8.76, 4.48, 6.91], [4.59, 9.83, 9.15], [6.29, 9.93, 3.87], [5.42, 3.0, 5.35], [0.37, 5.56, 4.85], [3.76, 1.93, 8.35], [9.74, 6.36, 2.59], [6.32, 3.96, 7.93], [8.52, 9.8, 2.02], [8.98, 6.91, 7.93], [6.02, 7.64, 10.48], [10.38, 2.53, 4.12], [2.41, 4.08, 10.14], [7.22, 9.24, 9.06], [6.06, 0.09, 0.94], [9.04, 9.69, 7.14], [8.11, 1.88, 5.87]], "Sn": [[9.23, 8.67, 8.86], [10.21, 4.39, 3.27], [1.53, 1.52, 4.75], [1.88, 4.81, 6.12], [5.86, 1.15, 4.54], [7.27, 9.06, 0.61], [2.27, 0.58, 1.92], [4.89, 1.0, 10.03], [7.32, 3.05, 9.49], [2.3, 8.8, 9.75], [4.51, 6.74, 5.93], [2.63, 9.05, 4.4], [8.9, 5.75, 0.71], [10.1, 5.2, 8.2], [3.09, 5.74, 9.22], [2.66, 6.33, 2.13]], "Zn": [[7.34, 3.76, 5.61], [4.06, 3.7, 0.58], [9.82, 2.4, 7.04], [1.98, 1.88, 9.23], [4.68, 3.25, 7.23], [1.28, 7.93, 7.09]]}}, "density": {"method": "The volume that VASP's r²SCAN+rVV10 gave after the learned potential's quench.", "known_error": "It was 4% from the measured density (root mean square) in 45 oxide glasses and dense films.", "g_per_cm3": 5.92}, "thermal_conductivity": {"method": "Calculated by the harmonic theory of Allen and Feldman, in r²SCAN+rVV10 without spin, by our plane-wave PAW DFT code. That relaxed the cell's atoms again at its volume, to 0.003 eV/Å, and found its force constants by perturbation theory, at 500 eV and Γ. They were interpolated to 4×4×4 wavevectors, with the long-ranged forces of the Born charges. A mode's diffusivity sums its couplings to the others by the heat flux, and we gave that sum's delta function a Gaussian's standard deviation of 1.2 meV, which is four spacings of the lower half of the modes. The modes have Bose–Einstein statistics, and the structure is frozen at every temperature. Anharmonicity, the long free paths of sound waves, any electrons' heat and a film's interfaces are left out.", "known_error": "It usually reads low, and it failed its check on films. For about 55 bulk oxide glasses at room temperature, it gave a median 0.8 of the measured value, and 0.65 to 1.1 for eight in ten. About a quarter of those were measured as diffusivities, which we multiplied by our own heat capacities. For 19 oxide and nitride films the median was 0.8 too, but that range was 0.5 to 1.6, and it predicted the changes between one laboratory's films no better than assuming none. In–Zn and In–Ga–Zn oxides read 0.45 to 0.75, and no oxide of Hf or Zr could be checked. Other temperatures are nearly unchecked, and the cold values can be much lower still, as Si₃N₄'s was at 100 K.", "at_300_k_w_per_m_k": 0.81, "along_x_y_and_z_at_300_k_w_per_m_k": [0.828, 0.796, 0.806], "by_temperature_w_per_m_k": {"100 K": 0.397, "150 K": 0.553, "200 K": 0.668, "250 K": 0.751, "300 K": 0.81, "400 K": 0.883, "500 K": 0.923, "600 K": 0.947}, "notes_on_the_results": {"cautions": ["It had an imaginary mode of 20.4 cm⁻¹ at Γ, and was pushed along that and relaxed again."]}}, "dielectric_response": {"method": "Perturbation theory in r²SCAN+rVV10 by our DFT code, on a shifted 2×2×2 mesh, with the ions' part from the harmonic modes at Γ. One soft mode can dominate that part in a cell.", "known_error": "These weren't themselves checked against measurements. In 356 oxide cells both constants were a median 2% above those of a method in VASP, whose static constant erred by about 25% against measured oxides. That one was 1.6 to 1.8 times too high for five of nine films with much La or Zr, and only 0.4 to 0.6 of the four highest measured constants, those of Nb₂O₅, SrTa₂O₆, LaLuO₃ and a bismuth borate.", "electronic_dielectric_constant": 3.97, "static_dielectric_constant": 17.9, "mean_born_charges_e": {"Al": 2.96, "In": 3.25, "O": -2.04, "Sn": 4.0, "Zn": 2.21}}, "run_times": ["r²SCAN+rVV10 relaxation, perturbation theory with a field and Allen–Feldman sums in our DFT code (100 atoms): 1,002 s on 16 vCPUs (AMD EPYC)."]}